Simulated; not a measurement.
{"formula": "SnAs3Te6", "space_group": "P2_1/m", "property": "Bader charges", "method": {"name": "r²SCAN+rVV10, with Bader's analysis of the density", "program": "our DFT code", "known_error": "In our tests on over 100 crystals, our DFT code's and VASP's mean charges of an element differed by 0.01 e in the median, and by about 0.3 e at most, in perchlorates, where our DFT code's match a calculation with all the electrons."}, "notes": ["Sites are numbered by element in the order of the structure's list, and are given only where an element's atoms differ by 0.05 e or more.", "A Bader charge is not an oxidation state: in a salt it's usually smaller, and in an alloy it also counts how the atoms share the space.", "Our own script averages the atoms' charges, and gives any maximum of the density on a bond between two like atoms of a non-metal or metalloid to those atoms.", "Electrons between the atoms, as in an electride, count as an atom's unless the density has a maximum there.", "The values leave out spin–orbit coupling."], "caution": "The crystal's structure or ground state is in some doubt; see the notes after the results.", "structure": {"cell": {"a": 15.183, "b": 4.057, "c": 10.047, "beta": 97.89}, "sites": [["Sn", "2e", -0.0597, 0.25, 0.138], ["As", "2e", 0.1325, 0.25, 0.5546], ["As", "2e", 0.4311, 0.25, 0.3659], ["As", "2e", 0.7028, 0.25, 0.9174], ["Te", "2e", 0.1277, 0.25, 1.0619], ["Te", "2e", 0.438, 0.25, 0.6379], ["Te", "2e", 0.4142, 0.25, 0.061], ["Te", "2e", 0.7098, 0.25, 0.6572], ["Te", "2e", 0.7806, 0.25, 0.293], ["Te", "2e", 0.9788, 0.25, 0.6531]], "relaxed_in": "r²SCAN+rVV10", "starting_structure": "a calculated one from the Alexandria database"}, "values": {"mean_charges_e": {"Sn": 0.75, "As": 0.15, "Te": -0.2}, "charges_of_unlike_sites_e": {"As1": 0.14, "As2": 0.23, "As3": 0.09, "Te1": -0.45, "Te2": -0.13, "Te3": -0.1, "Te4": -0.13, "Te5": -0.17, "Te6": -0.22}, "mean_basin_volumes_Å3": {"Sn": 22.0, "As": 22.3, "Te": 36.3}}, "ground_state": {"method": "r²SCAN+rVV10", "program": "our DFT code", "energy_above_hull_meV_per_atom": 30, "magnetic_order": "none"}, "notes_on_the_results": {"notes": ["The remaining notes are on the crystal's structure and ground state.", "The crystal's relaxation moved far from the starting structure."]}, "run_times": {"this_property": ["Our DFT code, r²SCAN+rVV10 single point with Bader charges (20 atoms, 160 k-points): 59 s on 16 vCPUs (Intel Xeon)."]}}